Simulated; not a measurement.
{"formula": "HfZr2NiCu2Al3", "space_group": "Amm2", "property": "electric field gradients and quadrupole couplings", "method": {"name": "r²SCAN", "program": "our DFT code", "known_error": "In our tests on 74 crystals, 83 quadrupole couplings of various elements lay typically 10% from the measured ones, and within 25% four times in five, though small ones can be far off."}, "notes": ["The gradients are for atoms at rest. Vzz is the tensor's principal value of largest size. A coupling is the size of eQVzz/h, for the isotope's tabulated quadrupole moment Q (Stone, IAEA, INDC(NDS)-0833, 2021). A site's number counts its element's sites in the structure's order.", "Spin–orbit coupling is left out, which can move the gradients at and beside Hf. In our tests it moved some heavy elements' by next to nothing, and Bi's in Bi₂Se₃ by over half.", "The gradient at Ni is less sure than the known error says. In our repeats of gradients over 0.3 × 10²¹ V/m² that passed our other checks, our DFT code's and VASP's sizes differed by over a quarter at 17 of 48 sites of Ni and 12 of 44 of Ir, against 4% of all others."], "caution": "Some of these results are doubtful; see the notes after them.", "values": {"sites": {"Hf": {"Vzz_1e21_V_per_m2": -17.2, "asymmetry": 0.4, "isotope": "177Hf", "quadrupole_coupling_size_MHz": 1401, "highest_NQR_line_MHz": 295}, "Zr": {"Vzz_1e21_V_per_m2": -7.1, "asymmetry": 0.61, "isotope": "91Zr", "quadrupole_coupling_size_MHz": 30.2, "highest_NQR_line_MHz": 8.52}, "Ni": {"Vzz_1e21_V_per_m2": -3.2, "asymmetry": 0.07, "isotope": "61Ni", "quadrupole_coupling_size_MHz": 12.5, "highest_NQR_line_MHz": 6.27}, "Cu": {"Vzz_1e21_V_per_m2": -3.81, "asymmetry": 0.19, "Vzz_axis": "along a", "isotope": "63Cu", "quadrupole_coupling_size_MHz": 20.3, "highest_NQR_line_MHz": 10.2}, "Al1": {"Vzz_1e21_V_per_m2": 0.77, "asymmetry": 0.33, "isotope": "27Al", "quadrupole_coupling_size_MHz": 2.74, "highest_NQR_line_MHz": 0.806}, "Al2": {"Vzz_1e21_V_per_m2": 0.77, "asymmetry": 0.21, "isotope": "27Al", "quadrupole_coupling_size_MHz": 2.72, "highest_NQR_line_MHz": 0.808}}}, "structure": {"cell": {"a": 3.971, "b": 11.204, "c": 6.519}, "sites": [["Hf", "2a", 0, 0, 0], ["Zr", "4d", 0, 0.2053, 0.3853], ["Ni", "2a", 0, 0, 0.5953], ["Cu", "4e", 0.5, 0.1649, 0.0894], ["Al", "2b", 0.5, 0, 0.3479], ["Al", "4e", 0.5, 0.1219, 0.712]], "relaxed_in": "r²SCAN", "starting_structure": "a calculated one from the Open Quantum Materials Database"}, "ground_state": {"method": "r²SCAN", "program": "our DFT code", "energy_above_hull_meV_per_atom": 0, "magnetic_order": "none"}, "notes_on_the_results": {"notes": ["By Löwdin's projections, Cu's d orbitals hold 9.62 electrons, and dxy + dx²−y² − (dxz + dyz)/2 − dz² is 0.00, with z along the axis of Vzz. These counts move charge from anions to cations, so they compare only between sites with like neighbours, and to about 0.03 electron. A positive imbalance makes Vzz more positive, but uneven p orbitals, which aren't counted, often outweigh it.", "At Hf, Zr, Ni, Al1 and Al2, a coarser mesh of k-points may change the gradient by up to a quarter, or by 0.04 × 10²¹ V/m² where it is small."]}, "run_times": {"this_property": ["Our DFT code, r²SCAN single point with electric field gradients, 2 runs (9 atoms): 38 s (1,296 k-points) and 52 s (2,816 k-points) on 16 vCPUs (AMD EPYC).", "Our DFT code, r²SCAN single point (9 atoms, 648 k-points): 67 s on 4 vCPUs (AMD EPYC).", "Together these used 28 vCPU-minutes."]}}